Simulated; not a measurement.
{"formula": "K4GeSe4", "space_group": "P-43n", "property": "point defect", "of": {"defect": "Sb on Ge's site", "site": ["Ge", "6c", 0.25, 0.5, 0]}, "method": {"name": "DD-RSH-CAM supercell at one k-point, with the atoms held where r²SCAN+rVV10 left them after a search in PBEsol, and corrected for its size", "program": "VASP 6.6.1, with our DFT code for the band gap and the permittivities, and pydefect 0.10.1 for the correction", "known_error": "Seventeen donors' levels were 0.19 eV from measured ones on average, but the six deeper than 0.1 eV were 0.4 off and the worst 1.7."}, "notes": ["Charges from +1 to −1 were calculated, in a supercell of 72 atoms whose images lie 13.2 Å apart. There, at one mean-value k-point, away from Γ, VASP relaxed eleven defect structures with PBEsol, and then, with r²SCAN+rVV10, the best at each charge that the defect held. A relaxation stops, often at its first step in the second functional, once it is predicted to gain under 4 meV more in the first or 8 meV in the second, and that gain is counted. One that runs out of steps may have up to 50 meV left. The size correction (after Kumagai and Oba) uses a static permittivity of 6.6. Of two sites it is on the one that is lowest at a charge of +1, by 0.00 eV in PBEsol. Its other charges were started only there, and on another site its levels may differ.", "Only the nearest neighbours are listed, so longer bonds may be left out.", "The remaining notes are on the crystal's structure and ground state.", "The gap in r²SCAN+rVV10 is typically 20 to 30% too narrow, by our tests."], "structure": {"cell": {"a": 13.19}, "sites": [["K", "8e", 0.1498, 0.1498, 0.1498], ["K", "24i", 0.089, 0.3507, 0.8677], ["Ge", "2a", 0, 0, 0], ["Ge", "6c", 0.25, 0.5, 0], ["Se", "8e", 0.3969, 0.3969, 0.3969], ["Se", "24i", 0.0984, 0.3472, 0.614]], "relaxed_in": "r²SCAN+rVV10", "starting_structure": "a calculated one from the Materials Project"}, "values": {"host_band_gap_eV": 4.43, "stable_charges": [1, 0, -1], "transition_levels": [{"charges": "+1/0", "above_valence_band_eV": 2.8, "below_conduction_band_eV": 1.63}, {"charges": "0/-1", "above_valence_band_eV": 3.46, "below_conduction_band_eV": 0.97}]}, "ground_state": {"method": "r²SCAN+rVV10", "program": "our DFT code", "energy_above_hull_meV_per_atom": 0, "magnetic_order": "none"}, "notes_on_the_results": {"notes": ["VASP then ran DD-RSH-CAM on three of the defect's structures and on the perfect cell, with the atoms held. Those are the states that were stable in r²SCAN or might become so, and the hybrid hasn't tested any other charge. The valence-band top is the perfect cell's highest level, moved by r²SCAN's step from its k-point to the true top, and the gap of 4.4 eV is DD-RSH-CAM's by our DFT code. DD-RSH-CAM's share of exact exchange falls from 100% at short range to 27% at long range, which is the inverse of the crystal's electronic permittivity, and is half way between at 0.4 Å.", "As the Fermi level rises through the gap, the defect's charge goes from +1 to 0, then −1. (+1/0) lies 2.80 eV above the valence-band top and 1.63 eV below the conduction-band bottom. (0/−1) lies 3.46 eV above the valence-band top and 0.97 eV below the conduction-band bottom.", "Counting from the valence-band top, the study from r²SCAN+rVV10's energies, in HSE06's gap of 3.2 eV, has (+1/0) at 1.58 eV; (0/−1) at 2.33 eV. That puts (+1/0) 1.65 eV and (0/−1) 0.90 eV below HSE06's conduction-band bottom.", "At a charge of +1, it has 4 Se at 2.47 Å, where Ge had 4 Se at 2.36 Å. At a charge of 0, with one unpaired electron and 90% of the atoms' spin on four Se and one Sb, it has 4 Se at 2.58 Å, where Ge had 4 Se at 2.36 Å. At a charge of −1, it has 4 Se at 2.71 Å, where Ge had 4 Se at 2.36 Å."]}, "run_times": {"this_property": ["Our DFT code, r²SCAN DFPT permittivity and Born charges with their ground state (72 atoms, 2×2×2 k-mesh, further k-points of its own for the field's response): 1.9 min on 16 vCPUs (AMD EPYC).", "Our DFT code, RPA@r²SCAN dielectric matrix at one q-point with its ground state (72 atoms, 1 k-point, 9,573 empty bands, 100 eV screening cutoff): 36 min on 32 vCPUs (Intel Xeon).", "Our DFT code, DD-RSH-CAM single point (72 atoms, 4 k-points): 26 min on 32 vCPUs (Intel Xeon).", "Our DFT code, DD-RSH-CAM's screened stand-in single point with band energies (72 atoms, 4 k-points, bands at 1 k-point): 8.8 min on 32 vCPUs (AMD EPYC).", "Our DFT code, r²SCAN single point (72 atoms, 4 k-points): 59 s on 4 vCPUs (Intel Xeon).", "Our DFT code, r²SCAN single point (72 atoms, 3×3×3 k-mesh): 55 s on 16 vCPUs (Intel Xeon).", "Our DFT code, r²SCAN single point with band energies, 4 runs (72 atoms): from 40 s (4 k-points, bands at 7 k-points) to 63 s (4 k-points, bands at 6 k-points) on 16 vCPUs (Intel Xeon), summing to 3.5 min.", "Our DFT code, HSE06 single point with band energies (72 atoms, 4 k-points, bands at 1 k-point): 46 min on 32 vCPUs (Intel Xeon).", "Our DFT code, r²SCAN DFPT Γ-point phonons, permittivity and Born charges with their ground state (72 atoms, 2×2×2 k-mesh, 4×4×4 k-mesh for the field's response in a reduced basis): 2.3 h on 32 vCPUs (Intel Xeon).", "pydefect, finite-size charge corrections, 12 runs: 2 to 5 s each on 4 vCPUs (Intel Xeon), summing to 40 s.", "Its runs, timed or not, include those on the perfect crystal, and the semilocal search for the defect's structures."]}}